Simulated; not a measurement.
{"formula": "ThSc3Ru4", "space_group": "R-3m", "property": "orbital make-up of the electronic states", "method": {"name": "r²SCAN, with Löwdin's projections of the states", "program": "our DFT code", "known_error": "In our tests on 61 crystals, our DFT code and VASP agreed within 0.05 eV on a centre and 1 point on a share nine times in ten, but another choice of orbitals often changes a share by 10 to 60% of itself, and typically moves a centre by 0.1 eV, or by 0.3 for an early metal's d and 0.7 for a metal's p."}, "notes": ["Our DFT code projects the states on free atoms' orbitals, made orthogonal by Löwdin's method, and our own script averages over energy, so counts and shares are approximate.", "A shell's centre is the mean energy of the middle 80% of its filled states, over all its element's atoms, and its marks are the means around their 10% and 90% points. Its count includes its share of the bonds, so a formally empty shell has one too.", "Energies are from the Fermi level, and states are counted down to −12 eV, or −17 for Th 6d and Sc 3d. A shell may have gaps between its marks, so its centre is a mean and needn't be a level. Weight in a distant band can pull a mark far out, and the centre too.", "Densities of states are of both spins, and are converged to about 5%, except beside narrow peaks and in dips. Those at the Fermi level are averaged over about 0.1 eV, so beside a steep edge they take in its tail.", "The rest of the states lies in shells that aren't named, such as most elements' outer s, or in no orbital, as between the atoms. Most metals' empty p shells aren't projected on, so their neighbours' counts and shares take in part of that weight.", "The d shells of Th and Sc are wide enough to take in part of the neighbours' states, so their weight in the filled states and at the Fermi level can be too high.", "The f shell of Th is empty in the free atom, so its count is mixed in from other states, and its weight in the filled states and at the Fermi level depends much on the projection.", "These states are calculated without spin–orbit coupling, which would split Th 5f and Th 6d."], "values": {"filled_shells": {"Th 6d": {"electrons_per_atom": 3.0, "centre_eV": -2.9, "lower_mark_eV": -4.0, "upper_mark_eV": -1.0}, "Th 5f": {"electrons_per_atom": 0.8, "centre_eV": -1.89, "lower_mark_eV": -3.2, "upper_mark_eV": -0.8}, "Sc 3d": {"electrons_per_atom": 1.7, "centre_eV": -2.08, "lower_mark_eV": -3.5, "upper_mark_eV": -0.7}, "Ru 4d": {"electrons_per_atom": 7.4, "centre_eV": -2.12, "lower_mark_eV": -3.5, "upper_mark_eV": -0.9}}, "states_at_the_fermi_level_per_eV_per_atom": 0.41, "mean_states_per_eV_per_atom_in_ranges_from_the_fermi_level": {"−1.5 to 0 eV": 1.02, "−0.3 to 0 eV": 0.3, "0 to 0.3 eV": 0.41, "0 to 1.5 eV": 0.49}, "shares_at_the_fermi_level_percent": {"Ru 4d": 56, "Sc 3d": 17, "Th 6d": 6, "Th 5f": 2, "the rest": 19}, "states_at_the_fermi_level_per_eV_per_atom_of_its_element": {"Th 6d": 0.21, "Th 5f": 0.058, "Sc 3d": 0.18, "Ru 4d": 0.46}}, "structure": {"cell": {"a": 4.633, "c": 22.715}, "sites": [["Th", "3a", 0, 0, 0], ["Sc", "3b", 0, 0, 0.5], ["Sc", "6c", 0, 0, 0.243], ["Ru", "6c", 0, 0, 0.125], ["Ru", "6c", 0, 0, 0.3758]], "relaxed_in": "r²SCAN", "starting_structure": "a calculated one from the Alexandria database"}, "ground_state": {"method": "r²SCAN", "program": "our DFT code", "energy_above_hull_meV_per_atom": 0, "magnetic_order": "none"}, "notes_on_the_results": {"notes": ["Within 1.5 eV of the Fermi level the density of states, per eV and atom and averaged over about 0.1 eV, is highest (1.84) at −1.20 eV. Within 1.5 eV of the Fermi level it is lowest (0.23) at −0.25 eV."]}, "run_times": {"this_property": ["Our DFT code, r²SCAN single point with density of states (8 atoms, 9×9×9 k-mesh, 17×17×17 k-mesh for the density of states): 51 s on 16 vCPUs (Intel Xeon)."]}}